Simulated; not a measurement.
{"formula": "TaVO5", "space_group": "P2_1/c", "property": "point defect", "of": {"defect": "O vacancy", "site": ["O", "4e", 0.0054, 0.5197, 0.2604]}, "method": {"name": "HSE06 supercell at one k-point, with the atoms held where r²SCAN left them after a search in PBEsol, and corrected for its size", "program": "VASP 6.6.1, with our DFT code for the band gap and the permittivities, and pydefect 0.10.1 for the correction", "known_error": "Seven anion vacancies' levels were 0.5 eV from measured ones on average."}, "notes": ["In such a compound of Ta and V, HSE06's gap may be too wide as well as too narrow, and the levels' depths err with it.", "The remaining notes are on the crystal's structure and ground state.", "In our tests on thirteen oxides of pentavalent V, the gap in r²SCAN was from 13% narrower than the measured one to 30% wider, and more often wider."], "caution": "Some of these results are doubtful; see the notes after them.", "structure": {"cell": {"a": 13.778, "b": 5.53, "c": 13.901, "beta": 120.34}, "sites": [["Ta", "4e", 0.0587, 0.2472, 0.3578], ["Ta", "4e", 0.4413, 0.7486, 0.7991], ["V", "4e", 0.1544, 0.7406, 0.562], ["V", "4e", 0.3457, 0.2424, 0.9076], ["O", "4e", 0.0054, 0.5197, 0.2604], ["O", "4e", 0.0768, 0.7452, 0.1268], ["O", "4e", 0.1194, 0.5251, 0.9724], ["O", "4e", 0.128, 0.0237, 0.9925], ["O", "4e", 0.2045, 0.248, 0.3654], ["O", "4e", 0.2953, 0.7425, 0.1611], ["O", "4e", 0.3749, 0.522, 0.3669], ["O", "4e", 0.378, 0.0234, 0.3509], ["O", "4e", 0.423, 0.2371, 0.5499], ["O", "4e", 0.4971, 0.0192, 0.757]], "relaxed_in": "r²SCAN", "starting_structure": "a calculated one from the Materials Project"}, "values": {"host_band_gap_eV": 3.6, "stable_charges": [2, 1, 0], "further_charges_may_be_stable": true, "transition_levels": [{"charges": "+2/+1", "above_valence_band_eV": 2.98, "below_conduction_band_eV": 0.62}, {"charges": "+1/0", "above_valence_band_eV": null, "below_conduction_band_eV": null}]}, "ground_state": {"method": "r²SCAN", "program": "our DFT code", "energy_above_hull_meV_per_atom": 0, "magnetic_order": "none"}, "notes_on_the_results": {"notes": ["Charges from +2 to 0 were calculated, in a supercell of 112 atoms whose images lie 11.1 Å apart. There, at one mean-value k-point, away from Γ, VASP relaxed seven defect structures with PBEsol, and then, with r²SCAN, the best at each charge that the defect held. A relaxation stops, often at its first step in the second functional, once it is predicted to gain under 4 meV more in the first or 8 meV in the second, and that gain is counted. One that runs out of steps may have up to 50 meV left. The size correction (after Kumagai and Oba) uses a static permittivity of 25 to 44 by axis. Of three sites it is on the one that is lowest at a charge of +2, by 0.95 and 1.62 eV in PBEsol. Its other charges were started only there, and on another site its levels may differ. Of the ten sites that O has, only three were calculated.", "VASP then ran HSE06 on two of the defect's structures and on the perfect cell, with the atoms held. Those are the states that were stable in r²SCAN or might become so, and the hybrid hasn't tested any other charge. The valence-band top is the perfect cell's highest level, moved by r²SCAN's step from its k-point to the true top, and the gap of 3.6 eV is HSE06's by our DFT code. These values leave out spin–orbit coupling, which hardly changes the ground state's gap.", "As the Fermi level rises through the gap, the defect's charge goes from +2 to +1, then 0. (+2/+1) lies 2.98 eV above the valence-band top and 0.62 eV below the conduction-band bottom. (+1/0) isn't settled: at a charge of 0, a further electron may well be held like the one before it, but this method can't show by how much. It isn't known whether the defect can turn negative.", "Counting from the valence-band top, the study from r²SCAN's energies, in the same gap, has (+2/+1) at 3.03 eV; (+1/0) not settled. That study's energy at a charge of +1 isn't plain r²SCAN's, whose self-interaction tends to spread a carrier. The trapped electron's energy is taken from its orbital, as calculated in the same structure without that carrier.", "At a charge of +2, its 2 nearest Ta (at first 1.90 Å away) move about 0.45 Å outwards. At a charge of +1, with one unpaired electron and 84% of the atoms' spin on one V, its 2 nearest Ta (at first 1.90 Å away) move about 0.4 Å outwards.", "At a charge of +1, HSE06 leaves a force of 1.1 eV/Å, net of any in the perfect cell, on an atom, so that state might gain up to some tenths of an eV by relaxing. With self-interaction taken out, the study in r²SCAN traps an electron 0.58 eV from the conduction-band bottom, at a charge of +1. Methods can differ by half an eV or more on such a carrier, even on one structure."]}, "run_times": {"this_property": ["Our DFT code, HSE06 single point (56 atoms, 8 k-points): 3.6 min on 32 vCPUs (AMD EPYC).", "Our DFT code, r²SCAN single point with band energies (56 atoms, 30 k-points, bands at 4 k-points): 22 s on 16 vCPUs (AMD EPYC).", "Our DFT code, r²SCAN DFPT Γ-point phonons, permittivity and Born charges with their ground state (56 atoms, 16 k-points, further k-points of its own for the field's response): 8.1 min on 16 vCPUs (AMD EPYC).", "pydefect, finite-size charge corrections, 11 runs: 2 to 5 s each on 4 vCPUs (Intel Xeon), summing to 26 s.", "Its runs, timed or not, include those on the perfect crystal, and the semilocal search for the defect's structures."]}}